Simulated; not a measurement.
{"formula": "LaFeCoC2", "space_group": "I-4m2", "property": "relaxed structure and formation energy", "method": {"name": "r²SCAN", "program": "our DFT code", "known_error": "On alloys and other crystals with few anions or none in our tests, it missed measured formation enthalpies by 0.05 eV per atom and volumes by 1.5% on average. Its competing phases and elements may have used any of our builds. Put on one zero, their energies agreed within 0.13 meV per atom in nine of ten, but about one magnetic run in fifty ended in another state."}, "notes": ["A learned potential took the relaxation's first steps, and DFT finished it. No distortion of lower symmetry was looked for, except any that an order of spins or orbitals brings, so the crystal may be unstable against one.", "The hull is built from a list of measured and predicted phases of these elements, in the same method. Most of those were relaxed by a learned potential and then loosely by DFT, which in a few left the potential's cell as it was.", "In our tests the cohesive energies of 22 transition metals missed by 0.4 eV per atom on average, and a compound carries its elements' errors in proportion.", "The states at the Fermi level are averaged over about 0.1 eV.", "Our list of phases has no other structure of this formula, so none was compared.", "r²SCAN puts the magnetic metals Cr, Fe and Co too low in energy beside many of their compounds, so one that has been made can seem unstable, most of all where that element is among its competing phases. In our tests, the formation energies of CoSb, Co₂P, Zr₂Co, HfCo₂, FeGe, FeSi and Cr₃Si lay about 0.1 to 0.2 eV per atom above measured ones, but those of Pt's alloys with Cr or Fe (CrPt₃, FePt, FePt₃ and Fe₃Pt) lay about as far below."], "structure": {"cell": {"a": 3.4, "c": 10.524}, "sites": [["La", "2a", 0, 0, 0], ["Fe", "2c", 0, 0.5, 0.25], ["Co", "2d", 0, 0.5, 0.75], ["C", "4e", 0, 0, 0.3362]], "relaxed_in": "r²SCAN", "before_relaxation": {"source": "a calculated one from the Alexandria database", "space_group": "I-4m2", "cell": {"a": 3.425, "c": 10.503}, "sites": [["La", "2a", 0, 0, 0], ["Fe", "2c", 0, 0.5, 0.25], ["Co", "2d", 0, 0.5, 0.75], ["C", "4e", 0, 0, 0.3376]]}}, "values": {"formation_energy_eV_per_atom": -0.131, "energy_above_hull_meV_per_atom": 151, "cohesive_energy_eV_per_atom": 5.84, "band_gap_eV": 0.0, "states_at_fermi_level_per_eV_per_atom": 0.38, "unenhanced_sommerfeld_coefficient_mJ_per_K2_per_mol_of_atoms": 0.89, "density_g_per_cm3": 7.58, "volume_Å3_per_atom": 12.16, "magnetic_order": "none", "dimensions_of_bonding": 3, "is_polar": false, "nearest_neighbours_Å": {"Co–C": 1.93, "Fe–C": 1.93, "La–C": 2.96}, "neighbours": {"La": "8 C at 2.96 Å, 4 Fe at 3.13 Å, 4 Co at 3.13 Å and 4 La at 3.40 Å [LaC₈ cube; 2 more C at 3.54 Å]", "Fe": "4 C at 1.93 Å, 4 Co at 2.40 Å and 4 La at 3.13 Å [FeC₄ tetrahedron, angles 103 to 124°]", "Co": "4 C at 1.93 Å, 4 Fe at 2.40 Å and 4 La at 3.13 Å [CoC₄ tetrahedron, angles 103 to 124°]", "C": "2 Fe at 1.93 Å, 2 Co at 1.93 Å and 4 La at 2.96 Å"}, "shortest_distances_of_other_pairs_Å": {"Fe–Fe": 3.4, "Co–Co": 3.4}, "lowest_mixture_of_other_formulas": [{"formula": "LaC2", "space_group": "C2/c", "share_of_atoms": 0.6, "formation_energy_eV_per_atom": -0.324, "structure_is_from": "Alexandria"}, {"formula": "FeCo", "space_group": "Pm-3m", "share_of_atoms": 0.4, "formation_energy_eV_per_atom": -0.219, "structure_is_by_analogy": true}], "energy_above_that_mixture_meV_per_atom": 151}, "repeats": [{"of": "relaxation and ground state", "report": ["VASP relaxed LaFeCoC₂ again in r²SCAN, from our DFT code's structure but with its own starting spins, with VASP's own PAW files and energies of the elements. Our DFT code's values are in brackets.", "It has space group I-4m2, with a = 3.399 Å (3.400 Å), c = 10.519 Å (10.524 Å), and no atom shifted by more than 0.001 Å within the cell.", "Formation energy: −0.130 eV per atom (−0.131).", "Volume: 12.15 Å³ per atom (12.16).", "Gap: 0.00 eV (0.00)."], "run_times": {"this_calculation": ["The learned potential PET-OMat, finite-difference Hessian to precondition DFT's relaxation, 3 runs (5 atoms): 8 to 12 s each on 4 vCPUs (Intel Xeon), summing to 31 s."]}}], "notes_on_the_results": {"notes": ["Through its 8 C, La shares faces with 4 La, edges with 4 La, 4 Fe and 4 Co, and corners with 8 Fe and 8 Co. Through its 4 C, Fe shares edges with 4 La and 4 Co, and corners with 8 La and 4 Fe (Fe–C–Fe 124°). Through its 4 C, Co shares edges with 4 La and 4 Fe, and corners with 8 La and 4 Co (Co–C–Co 124°).", "The formation energy is relative to double hcp La, ferromagnetic bcc Fe, ferromagnetic fcc Co (lower in r²SCAN than its usual form) and graphite.", "The LaC₂ in the mixture lies 2 meV per atom below a measured form, which is in space group I4/mmm (COD 4124622).", "No lower state came from starting with parallel or opposed spins."]}, "run_times": {"relaxation_and_ground_state": ["The learned potential PET-OMat, first guess at the structure, which DFT may not use (5 atoms): 11 s on 4 vCPUs (AMD EPYC).", "Our DFT code, r²SCAN single point, 19 runs: from 7 s (5 atoms, 800 k-points, light settings) to 29 s (10 atoms, 400 k-points, spin-polarised, light settings) on 4 vCPUs (AMD EPYC), summing to 5.1 min.", "Our DFT code, r²SCAN single point, 7 runs (spin-polarised, light settings): from 13 s (10 atoms, 400 k-points) to 41 s (20 atoms, 256 k-points) on 16 vCPUs (AMD EPYC), summing to 2.6 min.", "Our DFT code, r²SCAN relaxation, 3 runs (5 atoms): from 17 s (800 k-points, 6 steps) to 29 s (576 k-points, spin-polarised, 7 steps) on 4 vCPUs (AMD EPYC), summing to 75 s.", "Our DFT code, r²SCAN relaxation, 4 runs (10 atoms, 288 k-points, spin-polarised): from 23 s (8 steps) to 33 s (7 steps) on 16 vCPUs (AMD EPYC), summing to 1.9 min.", "Our DFT code, r²SCAN single point, 2 runs (5 atoms, spin-polarised, light settings): 2.4 min (784 k-points) and 2.4 min (800 k-points) on 4 vCPUs (AMD EPYC).", "Our DFT code, r²SCAN single point with band energies (5 atoms, 800 k-points, bands at 348 k-points): 17 s on 4 vCPUs (AMD EPYC).", "Together these used 2.0 vCPU-hours."]}}